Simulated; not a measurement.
{"material": "amorphous SiO₂/largely crystalline HfO₂ with an oxide layer of 75% Al and 25% Pb", "family": "dipole layers between amorphous silica and largely crystalline hafnia", "design": {"dopant": "Pb", "codopant": "Al", "share": 75}, "added_cations_1e14_per_cm2": {"Al": 5.44, "Pb": 1.81}, "method": "Learned potentials made this structure. NEP89 quenched the two films, and PET-MAD relaxed them, and then, with every mass set to 25 u, melted the middle of the stack at 5000 K, held it at 3200 K for 4.5 ps, cooled it to 1400 K in 9 ps and then to 100 K, and relaxed it. r²SCAN at 500 eV (PAW, Γ point, dipole correction) then relaxed it for up to 12 steps, towards 0.12 eV/Å. Atoms tagged 0 stayed where the potentials put them, and those tagged 2 moved as one body. The undoped stacks' and crystalline oxides' values were calculated beforehand in the DFT code, with the same PAW files. A threshold shift is the vacuum step of a blank, which is the same stack with a layer of HfO₂, less this stack's.", "check_against_measurements": "This method missed its check: for six elements, differences between mean shifts were 0.32 V off, where 0.25 was allowed and predicting no change gives 0.44. That supports a large change's direction, and not its size. The other quantities are unchecked. Measured with Al alone, in other stacks: +40 mV for each 10¹⁴/cm² (Suarez-Segovia et al., IEEE Electron Device Letters), and +0.12 V for 0.56 nm of its oxide (Zheng et al., IEEE Transactions on Electron Devices, 2022). No measured shift was compared for Pb.", "limits": "There is no silicon channel, gate metal or fixed charge, and the layer was put at the interface by hand. The potentials have no explicit long-range electrostatics. PET-MAD's energies favour large dipoles more than r²SCAN's do, so it probably exaggerates differences between layers. The slab's free faces can set its gap. The melt's height is fixed by an assumed volume for each oxide, which the added thickness mostly repeats.", "note": "This is one small glass. Its step scatters from glass to glass by 0.6 to 1.2 V, depending on the layer, so only the mean of many is a prediction. A state's shares are as the DFT code divides it among the atoms, and another division would give other shares.", "zero_of_the_shifts": "The blank only adds HfO₂ to HfO₂, which should shift nothing, yet its vacuum step lies 0.26 ± 0.05 V from that of the stack with no layer, for an unknown cause. So the zero of these shifts is unsure by about that much, and those from the blank were mostly more negative than the measured ones. This layer's mean shift is negative from the blank and positive from the stack with no layer, so the calculation doesn't show which way it moves a threshold.", "threshold_shift_of_all_cells_V": {"mean": -0.208, "standard_error": 0.081, "cells": 128, "mean_from_the_stack_with_no_layer": 0.057}, "r2SCAN": {"vacuum_step_hafnia_less_silica_eV": -2.748, "slab_gap_eV": 3.217, "highest_filled_state_shares": {"Si": 0.02, "O": 0.96, "Hf": 0.0, "Al": 0.01, "Pb": 0.01}, "lowest_empty_state_shares": {"Si": 0.0, "O": 0.4, "Hf": 0.59, "Al": 0.0, "Pb": 0.01}, "threshold_shift_V": 0.831, "largest_force_left_eV_per_angstrom": 0.343, "dopants": {"Al": {"effective_coordination_number": 3.73, "oxygen_bond_angstrom": 1.759, "share_of_its_oxygens_on_Si": 0.65, "share_of_its_oxygens_on_Hf": 0.3}, "Pb": {"effective_coordination_number": 4.51, "oxygen_bond_angstrom": 2.421, "share_of_its_oxygens_on_Si": 0.5, "share_of_its_oxygens_on_Hf": 0.5}}, "Si_O_Si_bridges": 39, "oxygens_on_one_Si": 18, "O_O_bonds": 0}, "structure_from_the_learned_potentials": {"cell_angstrom": [10.5, 10.5, 29.0], "elements": "Si Si O O Si O Si O O O O O Si O O O Si O O O O Si O O Si O O O O O Si O O O O O O Si O O Si O O O Si O O O O O O Si O Si O O O Si O Si Si O Si Si Si Si Si O Si O Si O O O O Hf O Hf O O Hf O O Hf Hf Hf O Hf Hf O Hf O O O O O O O O Hf Hf O O O Hf Hf O Hf O O O O O Hf O O Hf Hf O O O Hf O O O O O Hf O O O Hf Hf O O O O Hf Hf Hf O O O O O O Al O O O Pb O Pb Al O Al O Al O O Al O Al", "tags": "1110110010101001010011110011100110001110111001110010000001111010000001102221222211111211211112222121222122122211211222111121112111222122112121211111111111111111111", "positions_angstrom": [[9.262, 7.116, 11.492], [9.852, 4.206, 11.443], [9.54, 7.812, 10.054], [8.092, 8.083, 7.898], [0.104, 2.363, 9.13], [9.588, 7.923, 12.811], [3.524, 4.917, 7.924], [3.116, 3.634, 6.979], [3.555, 0.462, 11.037], [4.098, 6.416, 5.432], [4.39, 3.342, 11.679], [0.769, 2.7, 6.003], [1.205, 10.127, 15.51], [2.774, 8.664, 6.402], [2.64, 6.227, 7.565], [8.003, 9.819, 10.862], [5.498, 5.743, 6.064], [0.164, 3.377, 10.36], [1.29, 6.825, 5.476], [4.812, 10.078, 5.996], [3.021, 8.37, 10.534], [4.367, 4.708, 10.806], [1.69, 7.093, 12.618], [5.447, 9.359, 10.486], [6.309, 0.128, 6.19], [5.06, 5.32, 7.571], [7.778, 7.094, 14.801], [3.832, 6.003, 11.586], [3.44, 4.536, 9.477], [6.863, 2.955, 7.633], [2.055, 2.389, 6.959], [5.217, 1.95, 9.418], [3.99, 8.245, 12.992], [10.346, 6.828, 7.817], [1.585, 2.335, 8.517], [8.13, 5.674, 8.911], [9.01, 2.236, 14.384], [8.773, 0.734, 10.547], [6.609, 9.005, 13.065], [6.619, 6.899, 6.008], [10.123, 3.46, 14.407], [1.432, 9.338, 16.964], [7.69, 6.619, 11.377], [3.594, 10.123, 8.431], [2.75, 7.057, 6.171], [10.162, 5.765, 11.344], [5.893, 4.989, 10.288], [2.45, 0.618, 15.359], [6.418, 1.572, 5.431], [9.166, 7.465, 5.576], [10.148, 0.873, 9.677], [3.431, 10.082, 6.825], [10.021, 4.987, 6.066], [7.791, 7.989, 6.291], [2.642, 0.963, 6.461], [6.151, 4.342, 5.457], [6.517, 0.387, 7.775], [3.106, 7.418, 11.938], [8.936, 1.409, 11.993], [3.858, 9.677, 10.033], [6.554, 9.769, 11.605], [9.66, 3.036, 7.986], [7.434, 5.328, 10.402], [9.029, 7.041, 8.737], [10.364, 6.546, 6.206], [6.956, 3.012, 6.0], [6.589, 1.735, 8.661], [8.534, 3.008, 5.604], [9.867, 3.431, 6.411], [10.39, 3.735, 12.867], [6.992, 8.48, 14.625], [7.341, 9.453, 5.738], [5.92, 7.554, 23.563], [8.312, 9.302, 21.556], [3.112, 0.553, 23.51], [5.469, 4.395, 18.159], [5.591, 2.303, 21.752], [9.729, 0.55, 22.041], [5.919, 0.554, 23.563], [3.062, 9.304, 21.554], [0.404, 7.588, 17.523], [9.402, 4.679, 15.159], [3.967, 2.819, 15.444], [2.927, 2.355, 19.378], [8.252, 1.02, 15.812], [7.063, 9.302, 23.14], [1.537, 5.97, 17.66], [8.277, 2.349, 19.483], [4.478, 7.553, 22.036], [6.66, 9.044, 18.371], [2.922, 9.254, 19.499], [6.31, 3.933, 16.491], [4.151, 9.38, 17.86], [5.591, 5.802, 21.751], [3.062, 2.304, 21.554], [0.67, 0.55, 23.566], [3.062, 5.806, 21.554], [5.726, 8.276, 15.689], [8.36, 4.054, 23.515], [8.295, 5.745, 19.338], [1.815, 5.8, 23.141], [5.919, 4.054, 23.565], [0.34, 9.302, 21.753], [4.228, 0.501, 19.957], [7.064, 5.802, 23.142], [1.815, 2.301, 23.141], [4.156, 5.962, 17.754], [7.064, 2.302, 23.142], [0.67, 4.051, 23.569], [3.11, 4.053, 23.509], [4.232, 4.21, 19.894], [4.166, 7.568, 19.871], [8.312, 2.304, 21.557], [5.338, 7.702, 17.558], [1.571, 7.788, 19.294], [3.112, 7.554, 23.512], [9.727, 7.551, 22.041], [4.478, 4.054, 22.037], [1.745, 0.455, 19.441], [9.481, 4.073, 19.855], [6.59, 6.266, 18.431], [2.8, 5.87, 19.332], [0.34, 5.801, 21.754], [6.204, 0.922, 11.981], [9.065, 1.762, 17.673], [9.081, 7.535, 19.915], [0.339, 2.301, 21.756], [5.482, 0.429, 18.33], [1.821, 4.035, 19.41], [1.792, 2.069, 17.541], [0.671, 7.551, 23.566], [1.816, 9.3, 23.14], [9.727, 4.051, 22.042], [9.634, 9.284, 18.03], [8.361, 7.553, 23.516], [8.361, 0.552, 23.514], [6.64, 1.861, 14.413], [8.276, 9.412, 19.478], [4.479, 0.554, 22.038], [0.264, 0.513, 18.062], [5.59, 9.304, 21.75], [7.035, 0.74, 19.566], [8.312, 5.805, 21.556], [0.07, 7.266, 15.441], [8.215, 4.077, 11.186], [9.202, 6.302, 17.486], [5.629, 2.558, 15.685], [6.412, 1.193, 16.736], [10.36, 0.454, 15.951], [7.056, 3.912, 19.314], [3.853, 10.287, 13.502], [7.899, 9.744, 15.155], [0.347, 4.066, 17.561], [7.614, 1.809, 12.997], [0.995, 3.116, 15.175], [9.054, 6.297, 15.612], [1.23, 9.335, 14.146], [2.406, 2.29, 15.817], [4.575, 2.347, 18.187], [9.58, 0.593, 19.892], [4.761, 1.777, 11.049], [7.783, 1.672, 9.703], [0.564, 7.788, 13.721]]}, "structure_after_r2SCAN": {"cell_angstrom": [10.5, 10.5, 29.0], "elements": "Si Si O O Si O Si O O O O O Si O O O Si O O O O Si O O Si O O O O O Si O O O O O O Si O O Si O O O Si O O O O O O Si O Si O O O Si O Si Si O Si Si Si Si Si O Si O Si O O O O Hf O Hf O O Hf O O Hf Hf Hf O Hf Hf O Hf O O O O O O O O Hf Hf O O O Hf Hf O Hf O O O O O Hf O O Hf Hf O O O Hf O O O O O Hf O O O Hf Hf O O O O Hf Hf Hf O O O O O O Al O O O Pb O Pb Al O Al O Al O O Al O Al", "tags": "1110110010101001010011110011100110001110111001110010000001111010000001102221222211111211211112222121222122122211211222111121112111222122112121211111111111111111111", "positions_angstrom": [[9.187, 7.283, 11.452], [9.911, 4.354, 11.387], [9.461, 7.941, 10.008], [8.092, 8.083, 7.898], [0.111, 2.4, 9.119], [9.509, 8.113, 12.757], [3.524, 4.917, 7.924], [3.116, 3.634, 6.979], [3.493, 0.568, 11.022], [4.098, 6.416, 5.432], [4.284, 3.453, 11.681], [0.769, 2.7, 6.003], [1.08, 10.784, 15.245], [2.774, 8.664, 6.402], [2.64, 6.227, 7.565], [8.005, 9.996, 10.922], [5.498, 5.743, 6.064], [0.11, 3.508, 10.27], [1.29, 6.825, 5.476], [4.812, 10.078, 5.996], [3.04, 8.471, 10.546], [4.284, 4.825, 10.836], [1.592, 7.366, 12.609], [5.449, 9.567, 10.448], [6.309, 0.128, 6.19], [5.06, 5.32, 7.571], [7.538, 7.73, 14.849], [3.732, 6.115, 11.611], [3.408, 4.606, 9.489], [6.863, 2.955, 7.633], [2.055, 2.389, 6.959], [5.192, 2.016, 9.363], [3.934, 8.346, 13.04], [10.346, 6.828, 7.817], [1.585, 2.335, 8.517], [8.13, 5.674, 8.911], [9.017, 3.056, 14.249], [8.796, 0.885, 10.616], [6.423, 9.409, 13.0], [6.619, 6.899, 6.008], [10.189, 4.169, 14.228], [1.288, 10.101, 16.784], [7.636, 6.714, 11.364], [3.594, 10.123, 8.431], [2.75, 7.057, 6.171], [10.05, 5.917, 11.207], [5.858, 5.046, 10.37], [2.268, 1.321, 15.025], [6.418, 1.572, 5.431], [9.166, 7.465, 5.576], [10.176, 0.954, 9.762], [3.431, 10.082, 6.825], [10.021, 4.987, 6.066], [7.791, 7.989, 6.291], [2.642, 0.963, 6.461], [6.151, 4.342, 5.457], [6.517, 0.387, 7.775], [3.053, 7.563, 11.956], [8.908, 1.637, 12.038], [3.844, 9.786, 10.033], [6.509, 10.121, 11.542], [9.66, 3.036, 7.986], [7.388, 5.418, 10.412], [9.029, 7.041, 8.737], [10.364, 6.546, 6.206], [6.956, 3.012, 6.0], [6.589, 1.735, 8.661], [8.534, 3.008, 5.604], [9.867, 3.431, 6.411], [10.694, 4.035, 12.724], [6.829, 9.125, 14.573], [7.341, 9.453, 5.738], [5.756, 8.407, 23.243], [8.148, 10.156, 21.236], [2.948, 1.406, 23.19], [5.317, 5.178, 17.78], [5.427, 3.157, 21.432], [9.565, 1.403, 21.721], [5.755, 1.407, 23.243], [2.898, 10.158, 21.234], [0.163, 8.386, 17.408], [9.494, 5.532, 14.697], [3.924, 3.461, 15.186], [2.81, 3.151, 19.075], [8.155, 1.753, 15.456], [6.899, 10.156, 22.82], [1.341, 6.779, 17.445], [8.153, 3.171, 19.138], [4.314, 8.407, 21.716], [6.456, 9.855, 18.161], [2.731, 10.115, 19.164], [6.185, 4.746, 16.124], [3.967, 10.255, 17.547], [5.427, 6.656, 21.431], [2.898, 3.158, 21.234], [0.506, 1.404, 23.246], [2.898, 6.66, 21.234], [5.489, 9.084, 15.54], [8.196, 4.908, 23.195], [8.106, 6.541, 19.054], [1.651, 6.654, 22.821], [5.755, 4.908, 23.245], [0.176, 10.155, 21.433], [4.079, 1.335, 19.636], [6.9, 6.656, 22.822], [1.651, 3.154, 22.821], [3.97, 6.732, 17.44], [6.9, 3.156, 22.822], [0.506, 4.905, 23.249], [2.946, 4.907, 23.189], [4.099, 5.05, 19.585], [4.045, 8.422, 19.509], [8.148, 3.158, 21.237], [5.106, 8.493, 17.422], [1.424, 8.592, 19.096], [2.948, 8.407, 23.192], [9.563, 8.404, 21.722], [4.314, 4.908, 21.717], [1.548, 1.266, 19.214], [9.323, 4.898, 19.567], [6.394, 7.07, 18.189], [2.651, 6.664, 19.035], [0.176, 6.655, 21.434], [6.157, 1.257, 11.823], [8.944, 2.557, 17.33], [8.985, 8.364, 19.557], [0.175, 3.155, 21.436], [5.341, 1.262, 17.975], [1.688, 4.82, 19.117], [1.728, 2.775, 17.281], [0.507, 8.404, 23.246], [1.652, 10.153, 22.82], [9.563, 4.904, 21.722], [9.425, 10.132, 17.715], [8.197, 8.407, 23.196], [8.197, 1.405, 23.194], [6.662, 2.676, 14.008], [8.101, 10.261, 19.168], [4.315, 1.408, 21.718], [0.124, 1.324, 17.75], [5.426, 10.158, 21.43], [6.886, 1.596, 19.219], [8.148, 6.659, 21.236], [-0.081, 8.027, 15.357], [8.17, 4.135, 11.373], [9.043, 6.954, 17.26], [5.611, 3.345, 15.26], [6.303, 1.993, 16.375], [10.23, 1.119, 15.633], [6.919, 4.705, 18.923], [3.866, 10.395, 13.546], [7.746, 10.414, 14.972], [0.225, 4.847, 17.285], [7.555, 2.592, 12.512], [1.007, 3.967, 15.121], [8.956, 6.995, 15.397], [1.206, 9.821, 13.979], [2.366, 2.962, 15.558], [4.464, 3.178, 17.904], [9.426, 1.435, 19.582], [4.64, 1.921, 10.97], [7.795, 1.775, 9.71], [0.514, 8.249, 13.626]]}, "run_times": ["melt and quench of 2 cells with the learned potential PET-MAD, 64 runs (163 atoms): 2,264 to 5,360 s each on 4 vCPUs (AMD EPYC, Intel Xeon).", "r²SCAN relaxation, 128 runs (163 atoms): 98 to 851 s each on 16 vCPUs (AMD EPYC, Intel Xeon).", "HSE06 single point, 4 runs (163 atoms): 408 to 839 s each on 16 vCPUs (AMD EPYC, Intel Xeon)."]}